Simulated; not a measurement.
{"formula": "SiO2", "space_group": "Pnnm", "property": "refractive index and optical absorption", "method": {"name": "r²SCAN by independent particles, moved to HSE06's gap, without excitons, local fields, phonons or spin–orbit coupling", "program": "dft", "known_error": "In our tests on 54 crystals with direct gaps over 1.2 eV, it missed the refractive index measured below the gap by 3% on average, while Abbe numbers were about a quarter too high, and absorption near the edge was often only half the measured."}, "notes": ["The onsets share the error of HSE06's gap. In our tests on 19 crystals other than halides to which it gave over 6 eV, HSE06 missed the measured gap, mostly an edge of absorption, by 0.65 eV on average, and was usually too narrow.", "The remaining notes are on the crystal's structure and ground state.", "The gap in r²SCAN is typically 20 to 30% too narrow, by our tests."], "caution": "The crystal's structure or ground state is in some doubt; see the notes after the results.", "structure": {"cell": {"a": 4.968, "b": 8.809, "c": 8.595}, "sites": [["Si", "8h", 0.0595, 0.1722, 0.1833], ["O", "4e", 0, 0, 0.2363], ["O", "4g", 0.0016, 0.1908, 0], ["O", "8h", 0.1307, 0.713, 0.2796]], "relaxed_in": "r²SCAN", "starting_structure": "a calculated one from the Alexandria database"}, "values": {"refractive_index_at_long_wavelengths": 1.43, "electronic_permittivity": 2.06, "refractive_index_at_589_nm": 1.44, "birefringence_at_long_wavelengths": 0.001, "birefringence_at_589_nm": 0.001, "abbe_number": 90, "onset_of_direct_absorption_at_1_per_μm_eV": 9.13, "onset_above_band_gap_eV": 1.68, "onset_of_direct_absorption_at_10_per_μm_eV": 9.54, "direct_absorption_at_589_nm_per_μm": 0, "efficiency_of_an_ideal_solar_cell_0.5_μm_thick_by_direct_absorption_percent": 0.0}, "measured": ["Measured on SiO2 (phase not stated): electronic permittivity 2.3 (from n squared).", "Measured on SiO2 (phase not stated): electronic permittivity 2.3 (square of refractive index).", "Measured on SiO2 (phase not stated): electronic permittivity 2.37.", "Measured on SiO2 (quartz, P3121): refractive index 1.544 (optical frequencies).", "Measured on SiO2 (quartz, P3121): refractive index 1.5442 (at 589 nm, 293 K).", "Measured on SiO2 (quartz, P3121): refractive index 1.5418 (at 656.3 nm, 293 K).", "Measured on SiO2 (phase not stated): size of the birefringence 0.009.", "Measured on SiO2 (quartz, P3121): size of the birefringence 0.009 (amethyst quartz)."], "ground_state": {"method": "r²SCAN", "program": "dft", "energy_above_hull_meV_per_atom": 10, "magnetic_order": "none"}, "notes_on_the_results": {"notes": ["Every transition is moved up by 1.12 eV, which makes the least direct gap 7.49 eV, as in HSE06. The band gap in HSE06 is 7.45 eV, and without phonons nothing is absorbed between the two.", "The transition across r²SCAN's least direct gap, at Γ, is forbidden or nearly so: its Kane energy 2|p|²/m is under 0.01 eV. The first transition at that point whose mean Kane energy is 1 eV or more lies 1.81 eV higher.", "Direct absorption that is under 1 per μm, but can still matter in a thick piece, begins at the least direct gap of 7.49 eV.", "Some polarisation reaches 1 per μm at 9.06 eV, and at 9.22 eV all of them do, a spread of 0.16 eV. By axis, it is first reached at 9.12 eV along a, 9.06 eV along b and 9.22 eV along c.", "Up to 14 eV, the mean ε₂, smoothed by 0.1 eV, has a peak of 2.6 at 12.3 eV.", "The remaining notes are on the crystal's structure and ground state.", "The crystal lies 10 meV per atom above another structure of this formula, a measured one (COD 9005017) in space group P3_221."]}, "run_times": {"this_property": ["HSE06 single point with band energies (24 atoms, 16 k-points, bands at 1 k-point): 12 s on 16 vCPUs (AMD EPYC).", "r²SCAN single point with independent-particle optics (24 atoms, 54 k-points, 148 bands, k·p interpolation between the k-points): 1.8 min on 4 vCPUs (Intel Xeon).", "r²SCAN single point with independent-particle optics (24 atoms, 54 k-points, 1 k-point for the optics, 53 empty bands): 49 s on 4 vCPUs (Intel Xeon).", "Together these used 14 vCPU-minutes."]}}